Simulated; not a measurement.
{"formula": "AlO(OH)", "space_group": "Pnma", "property": "relaxed structure and ground state", "method": {"name": "r²SCAN+rVV10", "program": "dft", "in_general": "The crystal is relaxed with density functional theory in a plane-wave PAW code, using r²SCAN+rVV10, with spin. That is r²SCAN, a meta-GGA functional, with the nonlocal rVV10 term for dispersion forces. DFT starts from a learned potential's guess (PET-MAD or PET-OMat) where that lies near the starting structure, and from the starting structure too where the guess goes far. A few collinear magnetic orders are tried wherever a moment survives, and the relaxation keeps the starting symmetry unless such an order lowers it. All this is at 0 K, for perfectly ordered crystals, without zero-point energy, spin–orbit coupling or a Hubbard U."}, "values": {"volume_Å3_per_atom": 7.3, "density_g_per_cm3": 3.41, "formation_energy_eV_per_atom": -2.55, "cohesive_energy_eV_per_atom": 5.49, "band_gap_eV": 6.63, "least_direct_gap_eV": 6.63, "magnetic_order": "none"}, "structure": {"cell": {"a": 9.398, "b": 2.837, "c": 4.379}, "sites": [["Al", "4c", 0.1439, 0.25, 0.0466], ["O", "4c", 0.3017, 0.25, 0.7912], ["O", "4c", 0.4462, 0.25, 0.3022], ["H", "4c", 0.4109, 0.25, 0.0873]], "relaxed_in": "r²SCAN+rVV10", "starting_structure": "a measured one from the Crystallography Open Database", "before_relaxation": {"space_group": "Pnma", "cell": {"a": 9.425, "b": 2.845, "c": 4.401}, "sites": [["Al", "4c", 0.1446, 0.25, 0.0448], ["O", "4c", 0.3012, 0.25, 0.7877], ["O", "4c", 0.4465, 0.25, 0.303], ["H", "4c", 0.4124, 0.25, 0.0905]]}}, "measured": ["Measured at an unlisted temperature: a = 9.425 Å, b = 2.845 Å and c = 4.401 Å (Hill, Physics and Chemistry of Minerals, 1979; COD 9005758). The relaxed volume is 1.1% smaller. In the measured cell, the relaxed fractional coordinates put every atom within 0.02 Å of its measured place."], "notes_on_the_results": {"notes": ["Relaxed AlO(OH): space group Pnma, 16 atoms in the primitive cell, 7.30 Å³ per atom, 3.41 g/cm³", "Neighbours: Al has 6 O (2 at 1.85, 1 at 1.86 and 3 at 1.97 Å) [AlO₆ octahedron, angles 77 to 100°]. O1 has 1 H at 1.65 Å on another atom and 3 Al (2 at 1.85 and 1 at 1.86 Å). O2 has 1 H at 1.00 Å and 3 Al at 1.97 Å. H has 1 O at 1.00 Å, and faces 1 O at 1.65 Å (O–H···O 161°). The shortest Al–Al distance is 2.84 Å.", "Formation energy: −2.550 eV per atom, from fcc Al (space group Fm-3m), O₂ molecules and H₂ molecules.", "Magnetism: no moments survive from a start with parallel spins.", "Band gap (r²SCAN+rVV10): 6.63 eV, direct, at Γ."]}, "run_times": {"this_calculation": ["r²SCAN+rVV10 single point, 2 runs (16 atoms): 12 s (80 k-points, spin-polarised) and 12 s (324 k-points) on 4 vCPUs (Intel Xeon).", "r²SCAN+rVV10 relaxation (16 atoms, 80 k-points, 9 steps): 10 s on 4 vCPUs (Intel Xeon 6975P-C).", "r²SCAN+rVV10 single point with band energies, 2 runs (16 atoms, 80 k-points): 5 s (bands at 4 k-points) and 8 s (bands at 118 k-points) on 4 vCPUs.", "Together these used 3.1 vCPU-minutes."]}}